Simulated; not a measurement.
{"formula": "Cu2ScAlO4", "space_group": "P-3m1", "property": "elastic stiffness", "method": {"name": "r²SCAN, from the stresses under strains of about 1% with the atoms relaxed, at 0 K", "program": "dft", "known_error": "In our tests of r²SCAN on semiconductors and insulators without moments, the bulk modulus was typically 6% from the measured one (167 crystals), and the shear modulus 4%, mostly too high (57)."}, "notes": ["The constants are the independent ones, in Voigt's notation, with x along a and y in the plane of a and b.", "The first three moduli are a polycrystal's, as Hill's means of Reuss's and Voigt's bounds, and they give the sound speeds and the Debye temperature. The hydrostatic bulk modulus is a single crystal's, in the limit of zero pressure. The minimum conductivity is Cahill's estimate of what vibrations alone would carry in the same solid fully disordered, at high temperature, and isn't the crystal's.", "An elastically stable crystal can still have unstable vibrations.", "The remaining notes are on the crystal's structure and ground state.", "r²SCAN binds monovalent Cu in oxides too weakly against divalent Cu and the metal, by about 0.1 eV for each Cu atom in our test against measurement. So it makes Cu₂O unstable against CuO and Cu, though the real one is stable.", "r²SCAN puts Cu's and Ag's filled d levels too high, so such a compound's gap is typically 0.8 to 1.5 eV too narrow, and can close."], "caution": "Some of these results are doubtful; see the notes after them.", "structure": {"cell": {"a": 3.029, "c": 11.388}, "sites": [["Cu", "2d", "1/3", "2/3", 0.257], ["Sc", "1a", 0, 0, 0], ["Al", "1b", 0, 0, 0.5], ["O", "2d", "1/3", "2/3", 0.0964], ["O", "2d", "1/3", "2/3", 0.4197]], "relaxed_in": "r²SCAN", "starting_structure": "a calculated one from the Open Quantum Materials Database"}, "values": {"bulk_modulus_GPa": 163, "shear_modulus_GPa": 60.2, "young_modulus_GPa": 161, "poisson_ratio": 0.34, "elastically_stable": true, "elastic_constants_GPa": {"C11": 240, "C12": 83.4, "C13": 105, "C33": 487, "C44": 28.8, "C14": -3.7}, "density_g_per_cm3": 4.83, "hydrostatic_bulk_modulus_GPa": 154, "bulk_modulus_bounds_GPa": [154, 173], "shear_modulus_bounds_GPa": [48.4, 72.1], "universal_anisotropy_index": 2.6, "bulk_over_shear_modulus": 2.72, "young_moduli_along_x_y_z_GPa": [200, 200, 419], "linear_compressibilities_along_x_y_z_per_TPa": [2.82, 2.82, 0.84], "longitudinal_sound_speed_km_per_s": 7.11, "transverse_sound_speed_km_per_s": 3.53, "mean_sound_speed_km_per_s": 3.96, "debye_temperature_K": 526, "minimum_lattice_thermal_conductivity_W_per_m_K": 1.6}, "ground_state": {"method": "r²SCAN", "program": "dft", "energy_above_hull_meV_per_atom": 83, "magnetic_order": "none"}, "notes_on_the_results": {"notes": ["The crystal is so anisotropic that its polycrystal's shear modulus, and what follows from that, is only a rough guide."]}, "run_times": {"this_property": ["r²SCAN relaxation in a fixed cell for the elastic constants, 4 runs (8 atoms, 225 k-points): from 8 s (4 steps) to 9 s (3 steps) on 16 vCPUs (AMD EPYC), summing to 34 s.", "r²SCAN relaxation in a fixed cell for the elastic constants (8 atoms, 225 k-points, 1 step): 6 s on 4 vCPUs (AMD EPYC).", "Together these used 9.5 vCPU-minutes."]}}